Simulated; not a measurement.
{"formula": "BaPt3Al2", "space_group": "P6/mmm", "property": "orbital make-up of the electronic states", "method": {"name": "r²SCAN, with Löwdin's projections of the states", "program": "our DFT code", "known_error": "In our tests on 61 crystals, our DFT code and VASP agreed within 0.05 eV on a centre and 1 point on a share nine times in ten, but another choice of orbitals often changes a share by 10 to 60% of itself, and typically moves a centre by 0.1 eV, or by 0.3 for an early metal's d and 0.7 for a metal's p."}, "notes": ["Our DFT code projects the states on free atoms' orbitals, made orthogonal by Löwdin's method, and our own script averages over energy, so counts and shares are approximate.", "A shell's centre is the mean energy of the middle 80% of its filled states, over all its element's atoms, and its marks are the means around their 10% and 90% points. Its count includes its share of the bonds, so a formally empty shell has one too.", "Energies are from the Fermi level, and states are counted down to −12 eV, or −17 for Ba 5p and Al 3p. A shell may have gaps between its marks, so its centre is a mean and needn't be a level. Weight in a distant band can pull a mark far out, and the centre too.", "Densities of states are of both spins, and are converged to about 5%, except beside narrow peaks and in dips. Those at the Fermi level are averaged over about 0.1 eV, so beside a steep edge they take in its tail.", "The rest of the states lies in shells that aren't named, such as most elements' outer s, or in no orbital, as between the atoms. Most metals' empty p shells aren't projected on, so their neighbours' counts and shares take in part of that weight.", "The empty d shell of Ba is projected on for the shares, and not for the counts.", "The d shell of Ba is wide enough to take in part of the neighbours' states, so its weight at the Fermi level can be too high.", "These states are calculated without spin–orbit coupling, which would split Ba 5p and Pt 5d."], "values": {"filled_shells": {"Ba 5p": {"electrons_per_atom": 5.9, "centre_eV": -13.46, "lower_mark_eV": -13.7, "upper_mark_eV": -11.5}, "Pt 5d": {"electrons_per_atom": 9.1, "centre_eV": -3.75, "lower_mark_eV": -5.7, "upper_mark_eV": -2.2}, "Al 3p": {"electrons_per_atom": 2.3, "centre_eV": -3.97, "lower_mark_eV": -8.3, "upper_mark_eV": -0.7}}, "states_at_the_fermi_level_per_eV_per_atom": 0.36, "mean_states_per_eV_per_atom_in_ranges_from_the_fermi_level": {"−1.5 to 0 eV": 0.34, "−0.3 to 0 eV": 0.31, "0 to 0.3 eV": 0.34, "0 to 1.5 eV": 0.44}, "shares_at_the_fermi_level_percent": {"Ba 5d": 26, "Al 3p": 24, "Pt 5d": 22, "the rest": 28}, "states_at_the_fermi_level_per_eV_per_atom_of_its_element": {"Ba 5d": 0.57, "Pt 5d": 0.16, "Al 3p": 0.26}}, "structure": {"cell": {"a": 5.807, "c": 3.906}, "sites": [["Ba", "1a", 0, 0, 0], ["Pt", "3g", 0.5, 0, 0.5], ["Al", "2c", "1/3", "2/3", 0]], "relaxed_in": "r²SCAN", "starting_structure": "a calculated one from the Alexandria database"}, "ground_state": {"method": "r²SCAN", "program": "our DFT code", "energy_above_hull_meV_per_atom": 5, "magnetic_order": "none"}, "notes_on_the_results": {"notes": ["Within 1.5 eV of the Fermi level the density of states, per eV and atom and averaged over about 0.1 eV, is highest (0.59) at +0.75 eV. Within 1.5 eV of the Fermi level it is lowest (0.26) at −0.35 eV."]}, "run_times": {"this_property": ["Our DFT code, r²SCAN single point with density of states, 2 runs (6 atoms, 441 k-points, 2,873-point k-mesh for the density of states): 18 to 19 s each on 4 vCPUs (AMD EPYC).", "Of these, the runs added for the analysis of the shells (methods run: r²SCAN) used 72 vCPU-seconds.", "Of these, the runs added for the analysis of the Fermi level (methods run: r²SCAN) used 76 vCPU-seconds.", "A calculation may also rest on runs that weren't added for it."]}}